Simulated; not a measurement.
{"step": "Ta(CH3O)5(NH2)* + H* → Ta(CH3O)4(NH2)* + CH3OH*", "face": "ε-TaN(10-11)", "about": "Part of a network of reactions for the thermal atomic layer deposition of TaN on itself. The slab was cut from the crystal at rev-vdW-DF2's lattice (a = 5.210, c = 2.913 Å), and is 9.2 Å thick, with its lowest 58% of atoms held and N outermost. In rev-vdW-DF2 it had the lowest surface energy of 12 endings with the film's own formula, of 4 low-index faces that aren't polar, each in its smallest cell. In rev-vdW-DF2's tests of this slab with Cl, CO and an adatom, a finer k-mesh than the energies' moved an energy of adsorption by up to 0.02 eV (0.7%), a wider cell (where the site was the same) by 0.006 eV (0.3%), and more held layers by 0.03 eV (1.1%), where the percentages are of those energies' mean size. Vibrations are taken on a rigid slab, so by the reduced mass the stretch of a bond to one of its N, other than H's, can be a quarter or more too low. The film is taken to be this form of the crystal, though it may grow in another, or be amorphous.", "method": "Plane-wave PAW DFT in our DFT code. rev-vdW-DF2 made the structures and vibrations, from starts that learned potentials proposed, and r²SCAN+rVV10, optB88-vdW and RPBE are single points on those structures. optB88-vdW is close kin to rev-vdW-DF2, so their agreement shows little, and RPBE has no dispersion, so it binds large fragments too weakly. A star marks what is adsorbed. Each fragment is alone in its cell on a clean face, where a film that grows is crowded and rough. Energies are electronic, with no zero-point energy unless they say so. The slab is Ta84N84, with its lowest 98 atoms held, in a cell of 1.96 nm² by 27.5 Å, with a dipole correction. Its k-mesh is 2×2 shifted for structures and 2×2 shifted for energies, which are extrapolated from a Gaussian smearing of 0.2 eV. Each energy had a search for lower electronic states. rev-vdW-DF2's also tested for a magnet, and the other methods have spin only where it found one. Wavenumbers are with the slab held still, so by the reduced mass the stretch of a bond to one of its atoms is too low, by up to about half where that atom is much the lighter. Reactants and products are each at their lowest found, and apart, from runs that aren't among those timed here. Atoms count as bonded within 1.22 times the sum of their covalent radii plus 0.1 Å, and hollows of different stacking aren't told apart.", "search": "The learned potential PET-MAD began 36 scans and 80 guesses with the bonds half made, and refined the lowest, which it also tried at 24 other places. Another learned potential climbed from 32 copies of the lowest tops. DFT tried 1 of the lowest paths, and a lower one may exist. Moves between sites and conformers are taken to be faster than the step. One calculator jumped between all these structures, which is the likely cause of any warning on its trajectory's energy.", "known_errors": ["Against 15 barriers of small molecules on Ru, Rh, Ir and NiAl, derived from measurements (three are those of functionals that match molecular beams, one of them RPBE), the mean absolute error was 0.41 eV (46% of the mean size) in rev-vdW-DF2, 0.50 (55%) in r²SCAN+rVV10, 0.35 (39%) in optB88-vdW and 0.16 (18%) in RPBE. On average rev-vdW-DF2 put the 7 from the gas 0.56 eV (77%) too low, the 5 splittings on the surface 0.29 eV (31%) too low and the 3 recombinations 0.28 eV (22%) too high. In rev-vdW-DF2, 29 differences between them of over 0.2 eV (0.87 on average) were 58% off, and 86% had the right sign. So rev-vdW-DF2 missed our pass mark (0.2 eV and 25%, with differences under 50% off and 85% right in sign). RPBE met it. Trends between faces are barely tested. No measured case had a halogen, a precursor or a large ligand, or was on Mo or a silicide.", "In all 26 whole reactions that were checked against tabulated enthalpies (of metal halides, carbonyls and RuO₄), all four methods put the way from the gaseous precursor to the film too far uphill, by a mean 1.6 to 1.9 eV a molecule (47% to 57% of the mean size). Their spread doesn't show this error, and how it's shared among the steps is unknown.", "A random 162 steps were searched again on PET-MAD alone, about three times as hard and from another seed. In rev-vdW-DF2 its top was over 0.1 eV lower (about 14% of a typical barrier) in 24, and that much higher in 11. Only 10 of the lower ones were converged saddles that lead to the products, and those were at most 0.5 eV lower.", "As a test of the program alone, VASP made r²SCAN+rVV10 single points on the same structures for 1099 steps of smaller fragments without spin. Its barriers differed from our DFT code's by a mean 0.004 eV (0.6% of their mean size), and by at most 0.03."], "outcome": "The top is a saddle that was converged on DFT's forces, with a negative curvature along its mode. DFT relaxations from its two sides gave the structures before and after it. Those could stop at 0.05 eV/Å, so either may be a shelf and no true minimum.", "top_above_the_reactants_eV": {"rev-vdW-DF2": 1.98, "r²SCAN+rVV10": 2.21, "optB88-vdW": 2.01, "RPBE": 1.54, "range": "0.67 eV, 35% of their mean size (0.23 eV without RPBE)"}, "reaction_energy_eV": {"rev-vdW-DF2": -0.28, "r²SCAN+rVV10": -0.18, "optB88-vdW": -0.19, "RPBE": -0.48, "range": "0.30 eV, 106% of their mean size (0.10 eV without RPBE)", "signs": "agree"}, "rates": {"about": "By transition-state theory, at kT/h over the highest in free energy of the top and the two sides, with no tunnelling, diffusion or count of equivalent paths. Where two fragments meet, a constant is per site, and is to be multiplied by both coverages. The adsorbate's atoms vibrate harmonically on a rigid slab, with imaginary modes and those under 50 cm⁻¹ raised to that, which understates the entropy of what is loosely bound.", "°C": [200, 300, 400], "forward": {"rev-vdW-DF2_zero_point_change_to_the_top_eV": -0.2, "rev-vdW-DF2_prefactor_over_the_top_at_300_°C_per_s": "2.1e+14", "log10_rate_constant_per_s": {"rev-vdW-DF2": [-4.8, -1.3, 1.1], "r²SCAN+rVV10": [-7.3, -3.4, -0.6], "optB88-vdW": [-5.0, -1.5, 1.0], "RPBE": [-0.1, 2.6, 4.5], "range": [7.2, 6.0, 5.1], "range_without_RPBE": [2.5, 2.1, 1.7]}}, "backward": {"rev-vdW-DF2_zero_point_change_to_the_top_eV": -0.23, "rev-vdW-DF2_prefactor_over_the_top_at_300_°C_per_s": "1.6e+12", "log10_rate_constant_per_s": {"rev-vdW-DF2": [-9.5, -5.7, -3.0], "r²SCAN+rVV10": [-10.9, -6.9, -4.0], "optB88-vdW": [-8.8, -5.1, -2.5], "RPBE": [-6.9, -3.5, -1.1], "range": [4.0, 3.4, 2.9], "range_without_RPBE": [2.1, 1.8, 1.5]}}}, "in_rev-vdW-DF2": {"apart": {"Ta(CH3O)5(NH2)*": "Ta to 3 Ta; O to 1 Ta (×2); O to 2 Ta; N to 1 Ta", "H*": "H to 2 Ta", "Ta(CH3O)4(NH2)*": "Ta to 2 N and 4 Ta; O to 2 Ta; O to 1 Ta (×2); N to 1 Ta", "CH3OH*": "O to 1 Ta"}, "along_the_path": {"before": {"eV_against_the_top_on_the_structures_mesh": -1.97, "parting_Ta1–O21_Å": 2.54, "forming_O21–H30_Å": 3.44, "bonded": "Ta to 1 N and 3 Ta; H to 1 Ta; O to 1 Ta (×2); N to 1 Ta; H to 2 Ta"}, "top": {"eV_against_the_top_on_the_structures_mesh": 0.0, "parting_Ta1–O21_Å": 3.74, "forming_O21–H30_Å": 1.31, "bonded": "Ta to 1 N and 2 Ta; O to 1 Ta (×2); N to 1 Ta"}, "after": {"eV_against_the_top_on_the_structures_mesh": -0.33, "parting_Ta1–O21_Å": 3.63, "forming_O21–H30_Å": 1.0, "bonded": "Ta to 1 N and 2 Ta; O to 1 Ta (×2); N to 1 Ta"}}, "at_the_top": {"bonds_to_the_slab_Å": {"Ta1–N(s)": [2.17], "Ta1–Ta(s)": [3.08, 3.25], "O21–Ta(s)": [2.23], "O26–Ta(s)": [2.02], "N27–Ta(s)": [2.13]}, "own_bonds_Å": {"Ta1–O6": 1.96, "C2–O6": 1.41, "C7–H9": 1.14, "Ta1–O11": 1.95, "C7–O11": 1.39, "Ta1–O16": 1.96, "C12–O16": 1.39, "C17–O21": 1.43, "Ta1–O26": 2.25, "C22–O26": 1.43, "Ta1–N27": 2.44}, "bader_charge_e": -0.99, "bader_charges_e": {"Ta1": 2.48, "C2": 0.53, "O6": -1.12, "C7": 0.56, "O11": -1.12, "C12": 0.55, "O16": -1.1, "C17": 0.45, "O21": -1.05, "C22": 0.48, "O26": -1.18, "N27": -1.28}, "work_function_eV": {"clean": 4.27, "with_it": 3.85}, "d_band_centre_of_the_bonded_atoms_when_clean_eV": 0.9, "largest_move_of_a_slab_atom_Å": 0.19, "wavenumbers_cm-1": "1320i 54 61 76 82 100 103 110 113 121 134 140 142 148 163 166 187 207 209 218 224 236 248 252 260 281 286 298 311 325 329 381 434 447 466 484 503 513 692 786 984 1001 1019 1059 1064 1071 1089 1094 1115 1124 1132 1132 1134 1137 1139 1149 1220 1355 1387 1392 1395 1410 1412 1419 1424 1425 1427 1431 1439 1445 1452 1464 1486 2499 2654 2894 2897 2898 2923 2924 2947 2949 2955 2965 2986 2989 3002 3058 3330 3404", "structure_Å": "Ta1 0.00 0.00 1.74; C2 -0.42 -0.82 4.71; H3 -0.61 0.03 5.39; H4 0.66 -1.03 4.72; H5 -0.96 -1.70 5.10; O6 -0.88 -0.50 3.42; C7 1.36 2.67 2.25; H8 1.14 3.75 2.26; H9 2.21 2.47 1.52; H10 1.78 2.34 3.22; O11 0.23 1.93 1.91; C12 2.95 -0.57 2.50; H13 2.95 -1.63 2.18; H14 3.60 -0.46 3.38; H15 3.43 0.02 1.67; O16 1.67 -0.11 2.78; C17 -3.08 -2.74 2.46; H18 -2.56 -2.02 3.12; H19 -4.10 -2.37 2.25; H20 -3.15 -3.71 2.98; O21 -2.32 -2.90 1.27; C22 0.31 -3.27 2.46; H23 -0.42 -2.99 3.24; H24 1.29 -3.45 2.92; H25 -0.04 -4.18 1.95; O26 0.44 -2.20 1.52; N27 -2.33 0.71 1.55; H28 -2.87 -0.06 1.96; H29 -2.35 1.46 2.26; H30 -2.82 -3.91 0.59; Ta(s) -0.07 0.48 -1.29; Ta(s) 0.78 -2.24 -0.47; N(s) 1.33 -0.28 0.06; Ta(s) -2.54 -1.97 -0.74; Ta(s) -2.70 1.44 -0.41"}}, "notes": ["Whatever has over nine atoms other than H is in a wider cell than the rest. Each energy is taken against its own cell's clean slab."], "run_times": ["a search for a fragment's poses with the learned potential PET-MAD (197 atoms): 3,407 s on 16 vCPUs (Intel Xeon).", "a search for a step's saddles with the learned potential PET-MAD (198 atoms): 9,752 s on 16 vCPUs (AMD EPYC).", "rev-vdW-DF2 search for a saddle and its ends in our DFT code, with the learned potential PET-MAD choosing the steps (198 atoms): 3,098 s on 16 vCPUs (AMD EPYC).", "rev-vdW-DF2 relaxation of a slab in our DFT code (168 atoms): 202 s on 16 vCPUs (Intel Xeon).", "a run of our DFT code that needed more memory, 2 runs (168 to 198 atoms): 312 to 531 s each on 16 vCPUs (AMD EPYC).", "rev-vdW-DF2 single point on a slab in our DFT code, with a search for lower electronic states, 2 runs (168 to 198 atoms): 890 to 1,576 s each on 32 vCPUs (AMD EPYC, Intel Xeon).", "r²SCAN+rVV10 single point on a slab in our DFT code, with a search for lower electronic states, 2 runs (168 to 198 atoms): 1,000 to 2,275 s each on 16 vCPUs (Intel Xeon).", "optB88-vdW single point on a slab in our DFT code, with a search for lower electronic states, 2 runs (168 to 198 atoms): 202 to 496 s each on 16 vCPUs (AMD EPYC, Intel Xeon).", "RPBE single point on a slab in our DFT code, with a search for lower electronic states, 2 runs (168 to 198 atoms): 227 to 431 s each on 16 vCPUs (AMD EPYC, Intel Xeon).", "rev-vdW-DF2 single point on a slab in our DFT code, with a search for lower electronic states (168 atoms): 192 s on 16 vCPUs (AMD EPYC).", "searches for saddles and their ends with a learned potential, and not DFT (198 atoms): 56 s on one shared H100.", "rev-vdW-DF2 force constants of an adsorbate by finite differences in our DFT code, 5 runs (198 atoms): 3,424 to 10,125 s each on 16 vCPUs (AMD EPYC, Intel Xeon)."]}